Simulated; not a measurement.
{"formula": "Ca3Mg7Pd4", "space_group": "C2/m", "property": "orbital make-up of the electronic states", "method": {"name": "r²SCAN, with Löwdin's projections of the states", "program": "our DFT code", "known_error": "In our tests on 61 crystals, our DFT code and VASP agreed within 0.05 eV on a centre and 1 point on a share nine times in ten, but another choice of orbitals often changes a share by 10 to 60% of itself, and typically moves a centre by 0.1 eV, or by 0.3 for an early metal's d and 0.7 for a metal's p."}, "notes": ["Our DFT code projects the states on free atoms' orbitals, made orthogonal by Löwdin's method, and our own script averages over energy, so counts and shares are approximate.", "A shell's centre is the mean energy of the middle 80% of its filled states, over all its element's atoms, and its marks are the means around their 10% and 90% points. Its count includes its share of the bonds, so a formally empty shell has one too.", "Energies are from the Fermi level, and states are counted down to −12 eV. A shell may have gaps between its marks, so its centre is a mean and needn't be a level. Weight in a distant band can pull a mark far out, and the centre too.", "Densities of states are of both spins, and are converged to about 5%, except beside narrow peaks and in dips. Those at the Fermi level are averaged over about 0.1 eV, so beside a steep edge they take in its tail.", "The empty d shell of Ca is projected on for the shares, and not for the counts.", "The d shell of Ca is wide enough to take in part of the neighbours' states, so its weight at the Fermi level can be too high."], "caution": "Some of these results are doubtful; see the notes after them.", "structure": {"cell": {"a": 16.291, "b": 4.371, "c": 10.43, "beta": 124.47}, "sites": [["Ca", "2a", 0, 0, 0], ["Ca", "4i", 0.3074, 0, 0.2934], ["Mg", "2c", 0, 0, 0.5], ["Mg", "4i", 0.168, 0, 0.4254], ["Mg", "4i", 0.3154, 0, 0.9804], ["Mg", "4i", 0.4883, 0, 0.7142], ["Pd", "4i", 0.1071, 0, 0.8182], ["Pd", "4i", 0.3301, 0, 0.7283]], "relaxed_in": "r²SCAN", "starting_structure": "a calculated one from the Alexandria database"}, "values": {"filled_shells": {"Pd 4d": {"electrons_per_atom": 9.7, "centre_eV": -3.13, "lower_mark_eV": -3.7, "upper_mark_eV": -2.6}}, "states_at_the_fermi_level_per_eV_per_atom": 0.43, "mean_states_per_eV_per_atom_in_ranges_from_the_fermi_level": {"−1.5 to 0 eV": 0.36, "−0.3 to 0 eV": 0.39, "0 to 0.3 eV": 0.46, "0 to 1.5 eV": 0.51}, "shares_at_the_fermi_level_percent": {"Ca 3d": 23, "Pd 4d": 7, "the rest": 70}, "states_at_the_fermi_level_per_eV_per_atom_of_its_element": {"Ca 3d": 0.47, "Pd 4d": 0.1}}, "ground_state": {"method": "r²SCAN", "program": "our DFT code", "energy_above_hull_meV_per_atom": 27, "magnetic_order": "none"}, "notes_on_the_results": {"notes": ["Within 1.5 eV of the Fermi level the density of states, per eV and atom and averaged over about 0.1 eV, is highest (0.62) at +1.20 eV. Within 1.5 eV of the Fermi level it is lowest (0.33) at −1.25 eV.", "The rest of the states lies in shells that aren't named, such as most elements' outer s, or in no orbital, as between the atoms. At the Fermi level it is so large that the named shells are a poor description. Most metals' empty p shells aren't projected on, so their neighbours' counts and shares take in part of that weight."]}, "run_times": {"this_property": ["Our DFT code, r²SCAN single point with density of states, 2 runs (14 atoms, 9×9×9 k-mesh, 16×16×16 k-mesh for the density of states): 3.3 to 3.4 min each on 16 vCPUs (AMD EPYC).", "Of these, the runs added for the analysis of the shells (methods run: r²SCAN) used 54 vCPU-minutes.", "Of these, the runs added for the analysis of the Fermi level (methods run: r²SCAN) used 52 vCPU-minutes.", "A calculation may also rest on runs that weren't added for it."]}}